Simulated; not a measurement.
{"formula": "C8H9F8N4NiSb", "space_group": "P4/nmm", "property": "Mössbauer parameters", "of": {"nucleus": "121Sb"}, "method": {"name": "r²SCAN+rVV10", "program": "dft", "known_error": "In our tests its isomer shifts missed 16 measured ones by 0.5 mm/s on average, and its quadrupole couplings missed 83 measured ones of various elements, three of them Sb's, by 10% in the median."}, "notes": ["The parameters are for atoms at rest. Velocities are for the γ ray of 37.13 keV. The coupling is eQVzz, for the ground level's tabulated quadrupole moment Q of −543 mb (Stone, IAEA, INDC(NDS)-0833, 2021).", "The hyperfine field rests on the calculated magnetic order, leaves out its orbital and dipolar parts, and isn't given as a value. At Sb in Pd₂MnSb it was 15% too large (Phys. Rev. C 13, OSTI 7362589).", "The isomer shift is against InSb, from the density at the nucleus by a straight line that is fitted to the measured shifts of 16 sites. In our tests that line put InSb itself at +0.47 mm/s, and not at zero. How well it ranks similar crystals hasn't been tested.", "Spin–orbit coupling is left out, which can move the gradients at and beside Sb. In our tests it moved some heavy elements' by next to nothing, and Bi's in Bi₂Se₃ by over half.", "The gradients are those of the magnetic state, whose order, uneven filling of the orbitals or slight distortion can give a site a gradient or an asymmetry that the structure's symmetry forbids.", "The remaining notes are on the crystal's structure and ground state.", "Without a U, the gap in r²SCAN+rVV10 of a compound with moments on an open d shell can be several times too narrow.", "r²SCAN+rVV10 can choose the wrong magnetic order, or give one to a crystal that really has none."], "values": {"sites": {"Sb": {"isomer_shift_mm_per_s": 9.86, "quadrupole_coupling_mm_per_s": 1.82, "Vzz_1e21_V_per_m2": -4.15, "asymmetry": 0, "Vzz_axis": "along c (towards a neighbouring F)", "contact_hyperfine_field_T": null}}}, "structure": {"origin_choice": 2, "cell": {"a": 9.774, "c": 6.394}, "sites": [["Ni", "2a", 0.75, 0.25, 0], ["Sb", "2c", 0.25, 0.25, 0.4042], ["C", "16k", 0.0254, 0.5747, 0.1702], ["N", "8g", 0.1003, 0.8997, 0], ["H", "2b", 0.75, 0.25, 0.5], ["H", "16k", 0.0463, 0.6338, 0.3092], ["F", "2c", 0.25, 0.25, 0.1102], ["F", "2c", 0.25, 0.25, 0.699], ["F", "4f", 0.75, 0.25, 0.3227], ["F", "8i", 0.25, 0.0554, 0.4073]], "relaxed_in": "r²SCAN+rVV10", "starting_structure": "a measured one from the Crystallography Open Database"}, "ground_state": {"method": "r²SCAN+rVV10", "program": "dft", "energy_above_hull_meV_per_atom": 199, "magnetic_order": "antiferromagnetic"}, "notes_on_the_results": {"notes": ["At Sb the calculation gives a contact hyperfine field of zero.", "By Löwdin's projections, Sb's valence shell holds 0.88 s and 1.47 p electrons, of which the p orbital along the axis of Vzz holds 0.49 electrons, and the two across it 0.49 each on average. These counts move charge from anions to cations, so they compare only between sites with like neighbours, and to about 0.03 electron. In our tests an imbalance of under 0.2 electron followed the gradient poorly. In a few test crystals an s electron was worth about −19 mm/s of shift, and a p electron +1."]}, "run_times": {"this_property": ["r²SCAN+rVV10 single point with electric field gradients (124 atoms, 36 k-points, spin-polarised): 1.8 min on 16 vCPUs (AMD EPYC).", "r²SCAN+rVV10 single point (124 atoms, 36 k-points, spin-polarised): 2.8 min on 16 vCPUs (AMD EPYC).", "Together these used 74 vCPU-minutes."]}}